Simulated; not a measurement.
{"formula": "Y6Ge2Se3S", "space_group": "C2/m", "property": "relaxed structure and formation energy", "method": {"name": "r²SCAN", "program": "dft", "known_error": "On compounds other than oxides and halides in our tests, it missed measured formation enthalpies by 0.06 eV per atom and volumes by 1.6% on average. Its competing phases and elements may have used any of our builds. Put on one zero, their energies agreed within 0.13 meV per atom in nine of ten, but about one magnetic run in fifty ended in another state."}, "notes": ["A learned potential took the relaxation's first steps, and DFT finished it. No distortion of lower symmetry was looked for, except any that an order of spins or orbitals brings, so the crystal may be unstable against one.", "The hull is built from a list of measured and predicted phases of these elements, in the same method. Most of those were relaxed by a learned potential and then loosely by DFT, which in a few left the potential's cell as it was.", "In our tests the cohesive energies of 22 transition metals missed by 0.4 eV per atom on average, and a compound carries its elements' errors in proportion.", "The states at the Fermi level are averaged over about 0.1 eV.", "A label such as Y1 counts that element's sites, in the structure's order.", "The formation energy is relative to hcp Y (ferromagnetic in r²SCAN, unlike the real metal; the moments lower that metal by about 40 meV per Y atom), diamond Ge, trigonal Se and orthorhombic S₈.", "Our list of phases has no other structure of this formula, so none was compared."], "values": {"formation_energy_eV_per_atom": -1.834, "energy_above_hull_meV_per_atom": 17, "cohesive_energy_eV_per_atom": 5.42, "band_gap_eV": 0.0, "states_at_fermi_level_per_eV_per_atom": 0.27, "unenhanced_sommerfeld_coefficient_mJ_per_K2_per_mol_of_atoms": 0.64, "density_g_per_cm3": 5.42, "volume_Å3_per_atom": 24.2, "magnetic_order": "none", "dimensions_of_bonding": 3, "is_polar": false, "nearest_neighbours_Å": {"Y–Ge": 2.79, "Y–S": 2.85, "Y–Se": 2.94}, "neighbours": {"Y1": "2 Ge at 2.82 Å, 1 S at 2.85 Å and 3 Se (2 at 2.94 and 1 at 2.97 Å)", "Y2": "3 Ge (2 at 2.85 and 1 at 2.86 Å) and 3 Se (1 at 2.94 and 2 at 2.96 Å)", "Y3": "1 Ge at 2.79 Å, 2 S at 2.85 Å and 3 Se at 2.94 Å", "Ge": "6 Y at 2.79 to 2.86 Å [octahedron]", "Se1 and Se2": "6 Y at 2.94 to 2.97 Å [SeY₆ octahedron, angles 87 to 93°]", "S": "6 Y at 2.85 Å [SY₆ octahedron]"}, "shortest_distances_of_other_pairs_Å": {"Y–Y": 3.93}, "lowest_mixture_of_other_formulas": [{"formula": "Y3GeSe2", "space_group": "Immm", "share_of_atoms": 0.75, "formation_energy_eV_per_atom": -1.82, "structure_is_from": "OQMD"}, {"formula": "Y3GeS2", "space_group": "Immm", "share_of_atoms": 0.25, "formation_energy_eV_per_atom": -1.944, "structure_is_by_analogy": true}], "energy_above_that_mixture_meV_per_atom": 17}, "structure": {"cell": {"a": 17.856, "b": 4.086, "c": 8.196, "beta": 103.72}, "sites": [["Y", "4i", 0.1643, 0, 0.5926], ["Y", "4i", 0.1693, 0, 0.0752], ["Y", "4i", 0.4952, 0, 0.2561], ["Ge", "4i", 0.3344, 0, 0.1696], ["Se", "2a", 0, 0, 0], ["Se", "4i", 0.3353, 0, 0.6654], ["S", "2c", 0, 0, 0.5]], "relaxed_in": "r²SCAN", "before_relaxation": {"source": "a calculated one from the Alexandria database", "space_group": "C2/m", "cell": {"a": 17.9, "b": 4.096, "c": 8.218, "beta": 103.78}, "sites": [["Y", "4i", 0.1637, 0, 0.5915], ["Y", "4i", 0.1688, 0, 0.0753], ["Y", "4i", 0.4955, 0, 0.2579], ["Ge", "4i", 0.334, 0, 0.1694], ["Se", "2a", 0, 0, 0], ["Se", "4i", 0.3349, 0, 0.6658], ["S", "2c", 0, 0, 0.5]]}}, "notes_on_the_results": {"notes": ["Through its 3 Se and 1 S, Y1 shares edges with 5 Y, and corners with 10 Y (Y–S/Se–Y 87 to 180°). Through its 3 Se, Y2 shares edges with 3 Y, and corners with 9 Y (Y–Se–Y 87 to 180°). Through its 3 Se and 2 S, Y3 shares edges with 8 Y, and corners with 9 Y (Y–S/Se–Y 87 to 180°). That count leaves out Ge.", "No lower state came from starting with parallel spins."]}, "run_times": {"relaxation_and_ground_state": ["The learned potential PET-MAD, first guess at the structure, which DFT may not use (12 atoms): 13 s on 4 vCPUs (AMD EPYC).", "r²SCAN single point, 2 runs (12 atoms): 17 s (36 k-points, spin-polarised) and 18 s (135 k-points, light settings) on 4 vCPUs (AMD EPYC).", "r²SCAN single point, 3 runs (12 atoms): from 9 s (135 k-points, spin-polarised, light settings) to 12 s (288 k-points) on 16 vCPUs (AMD EPYC), summing to 32 s.", "r²SCAN relaxation (12 atoms, 135 k-points, 4 steps): 16 s on 16 vCPUs (Intel Xeon).", "r²SCAN single point with band energies (12 atoms, 160 k-points, bands at 225 k-points): 12 s on 16 vCPUs (AMD EPYC).", "Together these used 19 vCPU-minutes."]}}